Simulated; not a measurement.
{"series": "C54 TiSi2(001) | about 7.5 O atoms per nm² | another conductor", "what_changes": "that conductor, and with it the match of the lattices", "about": "These values are gathered from the members' own records, and the series may have further members that aren't given here. A pair of members is compared in the methods that have both. The methods disagree on it if two put it in opposite orders, each by more than any stated margin, and it's otherwise too close to tell if one is within that margin. Signs are counted likewise. A percentage is null where the mean size is within the margin. Agreement between methods doesn't show that they're right.", "quantities": [{"quantity": "the specific resistance at 300 K, in fΩ m²", "methods_and_checks": ["Landauer transmission at zero bias between perfect leads, by plane-wave DFT, with every method on one structure. The value is 1/G − (1/G₁ + 1/G₂)/2, where G₁ and G₂ are the ballistic conductances of the two leads alone. A join with foreign atoms is in the lowest form that was found with the conductors' faces free to rearrange, and not as a process would leave it. Leads of one conductor are aligned or twinned, so their clean join has no ordinary grain boundary and little or no resistance, whereas two conductors' has its own. Its values can differ twofold between nearly tied forms, or between repeats. This method missed its lab check. On sharp joins of 27 pairs of elemental metals, the main method differed from the resistances measured in cold, mostly sputtered multilayers by a factor of 1.8 on average, with 16 too high, and several off by over threefold. A magnet counted by a quarter of the sum of its two spins' resistances. Without the 4 pairs that mix most in those samples the mean factor was 1.6. Where two pairs' measurements differ by over 75%, it ordered them rightly 83% of the time. Through a layer of h-BN it was many orders of magnitude under the one measurement, whose transferred sheet may not have been in clean contact. We found no usable measurement for a conducting liner, a residue or a compound's join."], "members": [{"member": "C54 TiSi2(001)", "note": "It has 6.8 per nm². From the bottom up, the repeat's layers of atoms around the O are 6 Si + 3 Ti / 6 Si + 3 Ti / 4 O + 4 Si + 2 Ti (over 1.2 Å) / 6 Si + 3 Ti, with 2.2, 2.1 and 2.2 Å between their mean heights. The plane there that the fewest bonds between the leads' atoms cross has 52% as many as in the lower crystal, counting a bond as fading from 2.62 to 2.93 Å. Other forms, in r²SCAN: 3.62 (0.07 J/m² higher) and 2.62 (0.07 J/m² higher).", "r²SCAN": 3.69, "PBEsol": 3.61, "LAK": 3.69}, {"member": "Mo(110)", "note": "It has 7.7 per nm². 4:11 cells of TiSi2:Mo, with their closest rows 13° apart and strains of up to 2.0%. From the bottom up, the repeat's layers of atoms around the O are 8 Si + 4 Ti / 8 Si + 4 Ti / 5 Si + 4 Ti + 3 O (over 0.8 Å) / 7 Si + 3 O + 2 Mo + 2 Ti (over 1.5 Å) / 11 Mo, with 2.1, 2.1, 2.3 and 2.3 Å between their mean heights. The plane there that the fewest bonds between the leads' atoms cross has 55% as many as in the lower crystal, counting a bond as fading from 2.8 to 3.12 Å. Other forms, in r²SCAN: 3.16 (0.01 J/m² higher) and 3.13 (0.02 J/m² higher).", "r²SCAN": 3.39, "PBEsol": 3.18, "LAK": 3.48}], "agreement": {"margin": 0.02, "all methods": {"on_each_member's_sign": {"agree": 2, "disagree": 0}, "on_each_pair's_order": {"agree": 1, "disagree": 0}}, "PBEsol against r²SCAN": {"on_each_member's_sign": {"agree": 2, "disagree": 0}, "on_each_pair's_order": {"agree": 1, "disagree": 0}, "mean_difference": -0.145, "mean_absolute_difference_as_percent_of_the_mean_size": 4.1, "mean_absolute_difference_in_changes_between_members_as_percent_of_their_mean_size": 43.3}, "LAK against r²SCAN": {"on_each_member's_sign": {"agree": 2, "disagree": 0}, "on_each_pair's_order": {"agree": 1, "disagree": 0}, "mean_difference": 0.045, "mean_absolute_difference_as_percent_of_the_mean_size": 1.3, "mean_absolute_difference_in_changes_between_members_as_percent_of_their_mean_size": 30.0}}}, {"quantity": "the least work of separation that was found, with the foreign atoms free to take either face, in J/m²", "methods_and_checks": ["Plane-wave DFT, at 0 K, with the other methods as single points. A join with foreign atoms is in the lowest form that was found with the conductors' faces free to rearrange, and not as a process would leave it. Leads of one conductor are aligned or twinned, so their clean join has no ordinary grain boundary and little or no resistance, whereas two conductors' has its own. Its values can differ twofold between nearly tied forms, or between repeats. The work of separation is the least that was found for a cut at the join, with the foreign atoms free to take any place on either face, so a fast crack may need more. The leads' atoms only relax after each such move, though that can rebuild a face. None comes from or goes to the bulk on parting, so the faces keep any vacancies of the join. Works of adhesion missed our lab check, on 12 similar pairs, nearly all with Cu. Clean cells at 0 K differed from the measurements, most of which were made hot, by 99% of their size on average (10 too high)."], "members": [{"member": "C54 TiSi2(001)", "note": "It has 6.8 per nm². From the bottom up, the repeat's layers of atoms around the O are 6 Si + 3 Ti / 6 Si + 3 Ti / 4 O + 4 Si + 2 Ti (over 1.2 Å) / 6 Si + 3 Ti, with 2.2, 2.1 and 2.2 Å between their mean heights. The plane there that the fewest bonds between the leads' atoms cross has 52% as many as in the lower crystal, counting a bond as fading from 2.62 to 2.93 Å. On parting, 3 Si + 1 Ti of the leads moved by over 1 Å (up to 2.0), and the work includes whatever that rebuilding gains.", "r²SCAN": 1.53, "PBEsol": 1.86, "RPBE": 0.95}, {"member": "Mo(110)", "note": "It has 7.7 per nm². 4:11 cells of TiSi2:Mo, with their closest rows 13° apart and strains of up to 2.0%. From the bottom up, the repeat's layers of atoms around the O are 8 Si + 4 Ti / 8 Si + 4 Ti / 5 Si + 4 Ti + 3 O (over 0.8 Å) / 7 Si + 3 O + 2 Mo + 2 Ti (over 1.5 Å) / 11 Mo, with 2.1, 2.1, 2.3 and 2.3 Å between their mean heights. The plane there that the fewest bonds between the leads' atoms cross has 55% as many as in the lower crystal, counting a bond as fading from 2.8 to 3.12 Å. On parting, 2 Si of the leads moved by over 1 Å (up to 1.7), and the work includes whatever that rebuilding gains.", "r²SCAN": 1.81, "PBEsol": 2.1, "RPBE": 1.24}], "agreement": {"margin": 0.05, "all methods": {"on_each_member's_sign": {"agree": 2, "disagree": 0}, "on_each_pair's_order": {"agree": 1, "disagree": 0}}, "PBEsol against r²SCAN": {"on_each_member's_sign": {"agree": 2, "disagree": 0}, "on_each_pair's_order": {"agree": 1, "disagree": 0}, "mean_difference": 0.31, "mean_absolute_difference_as_percent_of_the_mean_size": 18.6, "mean_absolute_difference_in_changes_between_members_as_percent_of_their_mean_size": 14.3}, "RPBE against r²SCAN": {"on_each_member's_sign": {"agree": 2, "disagree": 0}, "on_each_pair's_order": {"agree": 1, "disagree": 0}, "mean_difference": -0.575, "mean_absolute_difference_as_percent_of_the_mean_size": 34.4, "mean_absolute_difference_in_changes_between_members_as_percent_of_their_mean_size": 3.6}}}]}